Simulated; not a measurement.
{"formula": "Sr3Ga2(SeO3)6", "space_group": "R-3c", "property": "relaxed structure and formation energy", "method": {"name": "r²SCAN", "program": "dft", "known_error": "On oxides and halides in our tests, it missed measured formation enthalpies by 0.07 eV per atom and volumes by 1% on average. Its competing phases and elements may have used any of our builds. Put on one zero, their energies agreed within 0.13 meV per atom in nine of ten, but about one magnetic run in fifty ended in another state."}, "notes": ["A learned potential took the relaxation's first steps, and DFT finished it. No distortion of lower symmetry was looked for, except any that an order of spins or orbitals brings, so the crystal may be unstable against one.", "The hull is built from a list of measured and predicted phases of these elements, in the same method. Most of those were relaxed by a learned potential and then loosely by DFT, which in a few left the potential's cell as it was.", "A label such as Ga1 counts that element's sites, in the structure's order.", "Our list of phases has no other structure of this formula, so none was compared.", "The gap in r²SCAN is typically 20 to 30% too narrow, by our tests."], "structure": {"cell": {"a": 8.781, "c": 38.931}, "sites": [["Sr", "18e", 0.4131, 0, 0.25], ["Ga", "6a", 0, 0, 0.25], ["Ga", "6b", 0, 0, 0], ["Se", "36f", 0.0007, 0.2833, 0.6953], ["O", "36f", 0.0335, 0.1918, 0.0313], ["O", "36f", 0.0607, 0.2376, 0.3874], ["O", "36f", 0.0939, 0.2114, 0.2199]], "relaxed_in": "r²SCAN", "before_relaxation": {"source": "a guess, made by putting other elements into another crystal's structure, and relaxing or resizing it with learned potentials", "space_group": "R-3c", "cell": {"a": 8.763, "c": 39.526}, "sites": [["Sr", "18e", 0.4141, 0, 0.25], ["Ga", "6a", 0, 0, 0.25], ["Ga", "6b", 0, 0, 0], ["Se", "36f", 0.0005, 0.2817, 0.6957], ["O", "36f", 0.033, 0.1919, 0.0312], ["O", "36f", 0.0601, 0.2379, 0.3877], ["O", "36f", 0.0928, 0.2112, 0.2201]]}}, "values": {"formation_energy_eV_per_atom": -1.696, "energy_above_hull_meV_per_atom": 0, "cohesive_energy_eV_per_atom": 4.36, "band_gap_eV": 4.36, "gap_is_direct": false, "least_direct_gap_eV": 4.46, "density_g_per_cm3": 4.46, "volume_Å3_per_atom": 14.94, "magnetic_order": "none", "dimensions_of_bonding": 3, "is_polar": false, "nearest_neighbours_Å": {"Se–O": 1.66, "Ga–O": 1.98, "Sr–O": 2.58}, "neighbours": {"Sr": "8 O at 2.58 to 2.65 Å [distorted SrO₈ triangular dodecahedron]", "Ga1 and Ga2": "6 O at 1.98 to 1.99 Å [GaO₆ octahedron, angles 86 to 95°]", "Se": "3 O (1 at 1.66, 1 at 1.73 and 1 at 1.74 Å) [SeO₃ trigonal pyramid]", "O1 and O3": "1 Se at 1.73 to 1.74 Å, 1 Ga at 1.98 to 1.99 Å (Se–O–Ga 123 to 129°) and 1 Sr at 2.58 to 2.64 Å", "O2": "1 Se at 1.66 Å and 2 Sr at 2.59 and 2.65 Å"}, "shortest_distances_of_other_pairs_Å": {"Sr–Ga": 3.63}, "lowest_mixture_of_other_formulas": [{"formula": "SrGa2(SeO3)4", "space_group": "P-1", "share_of_atoms": 0.655, "formation_energy_eV_per_atom": -1.485, "structure_is_from": "OQMD"}, {"formula": "SrSeO3", "space_group": "P2_1/m", "share_of_atoms": 0.345, "formation_energy_eV_per_atom": -2.052, "structure_is_from": "the Materials Project"}], "energy_above_that_mixture_meV_per_atom": -16}, "notes_on_the_results": {"notes": ["Through its 8 O, Sr shares edges with 1 Ga and 2 Se, and corners with 4 Sr, 2 Ga and 4 Se. Through its 6 O, Ga1 shares edges with 3 Sr, and corners with 6 Se. Through its 6 O, Ga2 shares corners with 6 Sr and 6 Se. Through its 3 O, Se shares an edge with 1 Sr, and corners with 2 Sr and 2 Ga.", "The formation energy is relative to fcc Sr (ferromagnetic in r²SCAN, unlike the real metal; the moments lower that metal by about 8 meV per Sr atom), α-Ga, trigonal Se and O₂ molecules.", "The relaxed crystal is itself among the listed phases, one built by analogy with a form of Sr₃Fe₂Se₆O₁₈.", "No moments survive from a start with parallel spins.", "The band gap is indirect, from the zone-boundary point k = (0, 0.5, 1) to Γ. The least direct gap lies at Γ. Here k is in the reciprocal axes of the conventional cell."]}, "run_times": {"relaxation_and_ground_state": ["The learned potential PET-MAD, first guess at the structure, which DFT may not use (58 atoms): 17 s on 4 vCPUs (AMD EPYC).", "r²SCAN single point, 2 runs (58 atoms): 14 s (16 k-points, spin-polarised) and 14 s (49 k-points) on 16 vCPUs (AMD EPYC).", "r²SCAN relaxation (58 atoms, 16 k-points, 6 steps): 19 s on 16 vCPUs (AMD EPYC).", "r²SCAN single point with band energies, 2 runs (58 atoms, 16 k-points): 11 s (bands at 8 k-points) and 24 s (bands at 27 k-points) on 16 vCPUs (AMD EPYC).", "Together these used 23 vCPU-minutes."]}}